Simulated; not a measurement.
{"formula": "Cs2PbMnBr6", "space_group": "P-3m1", "property": "orbital make-up of the electronic states", "method": {"name": "r²SCAN+U+rVV10 (U = 1.7 eV on Mn), with Löwdin's projections of the states", "program": "our DFT code", "known_error": "In our tests on eleven compounds of Cr to Ni, VASP's U, which acts on other orbitals than our DFT code's, gave the d states 1 to 9 points more of the valence edge, in one made the lowest empty state another band's, and moved the d states' centre up by up to 0.4 eV and the anion's p down by up to 0.6 in the five where those were compared, while another choice of orbitals often changes a share by 10 to 60% of itself."}, "notes": ["Our DFT code projects the states on free atoms' orbitals, made orthogonal by Löwdin's method, and our own script averages over energy, so counts and shares are approximate.", "A shell's centre is the mean energy of the middle 80% of its filled states, over all its element's atoms, and its marks are the means around their 10% and 90% points. Its count includes its share of the bonds, so a formally empty shell has one too.", "Energies are from the valence-band top, and states are counted down to −12 eV, or −17 for Cs 5p, Pb 6s, Pb 6p and Br 4p. A shell may have gaps between its marks, so its centre is a mean and needn't be a level. Weight in a distant band can pull a mark far out, and the centre too.", "The U lowers the filled states of the shell that it acts on and raises the empty ones, so these figures depend on its size.", "The shares of the highest filled and the lowest empty state are means over any states that are degenerate with them. Those within 0.3 eV can differ, since a flatter band nearby can outweigh that state.", "The rest of the states lies in shells that aren't named, such as most elements' outer s, or in no orbital, as between the atoms. Most metals' empty p shells aren't projected on, so their neighbours' counts and shares take in part of that weight.", "The empty d shell of Cs isn't projected on, so the other atoms' shares take in part of that weight.", "These states are calculated without spin–orbit coupling, which would split Br 4p, Cs 5p and Pb 6p.", "The remaining notes are on the crystal's structure and ground state.", "In our tests on five chlorides and bromides, the gap in r²SCAN with a U was up to 1.5 eV too narrow.", "With spin–orbit coupling a gap in r²SCAN+U+rVV10 is usually too narrow, so it needn't be nearer the real one than the gap without.", "r²SCAN+U+rVV10 can choose the wrong magnetic order, or give one to a crystal that really has none."], "structure": {"cell": {"a": 7.679, "c": 7.043}, "sites": [["Cs", "2d", "1/3", "2/3", 0.2754], ["Pb", "1a", 0, 0, 0], ["Mn", "1b", 0, 0, 0.5], ["Br", "6i", 0.1682, 0.8318, 0.72]], "relaxed_in": "r²SCAN+U+rVV10 (U = 1.7 eV on Mn)", "starting_structure": "a calculated one from the Alexandria database"}, "values": {"filled_shells": {"Cs 5p": {"electrons_per_atom": 6.0, "centre_eV": -7.22, "lower_mark_eV": -7.3, "upper_mark_eV": -7.1}, "Pb 6s": {"electrons_per_atom": 2.0, "centre_eV": -6.29, "lower_mark_eV": -8.0, "upper_mark_eV": -0.3}, "Pb 6p": {"electrons_per_atom": 1.5, "centre_eV": null, "lower_mark_eV": null, "upper_mark_eV": -1.9}, "Mn 3d": {"electrons_per_atom": 5.2, "centre_eV": -3.2, "lower_mark_eV": -3.8, "upper_mark_eV": -1.0}, "Br 4p": {"electrons_per_atom": 5.6, "centre_eV": -1.69, "lower_mark_eV": -3.2, "upper_mark_eV": -0.6}}, "shares_within_0.3_eV_of_the_valence_band_top_percent": {"Br 4p": 78, "Mn 3d": 11, "Pb 6s": 9, "the rest": 2}, "shares_within_0.3_eV_of_the_conduction_band_bottom_percent": {"Mn 3d": 45, "Pb 6p": 33, "Br 4p": 10, "the rest": 11}, "shares_of_the_highest_filled_state_percent": {"Br 4p": 81, "Pb 6s": 18, "the rest": 1}, "shares_of_the_lowest_empty_state_percent": {"Mn 3d": 50, "Pb 6p": 24, "Br 4p": 10, "the rest": 16}}, "ground_state": {"method": "r²SCAN+U+rVV10", "program": "our DFT code", "energy_above_hull_meV_per_atom": 36, "magnetic_order": "antiferromagnetic"}, "notes_on_the_results": {"notes": ["Part of Pb 6p lies far down, among the s bands, which pull its lower mark down to −14.0 eV, and can pull its centre too, which comes out at −4.10 eV, so neither is given as a value.", "The highest energy at which Cs 5p holds most of the states is −7.04 eV, and the next band begins 2.95 eV above that.", "The remaining notes are on the crystal's structure and ground state.", "The spins lie 7.0 Å or more apart and hardly couple, so they would be paramagnetic at all but the lowest temperatures."]}, "run_times": {"this_property": ["Our DFT code, r²SCAN+U+rVV10 single point with density of states (20 atoms, 4×4×4 k-mesh, 9×9×9 k-mesh for the density of states, spin-polarised): 4.0 min on 16 vCPUs (Intel Xeon)."]}}